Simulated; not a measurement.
{"formula": "SrRuAl4", "space_group": "Pmma", "property": "plasma frequency and Fermi velocity", "method": {"name": "r²SCAN", "program": "The DFT code and BoltzTraP2 26.3.1", "known_error": "In our tests on 28 metals, its plasma frequencies missed the measured ones by 13% in the median and were mostly too high, most of all in the magnets Fe and FeSn, at 1.7 and 2.6 times the measured."}, "notes": ["BoltzTraP2 interpolated the bands from 1001 irreducible k-points. The sums over the Fermi surface are at 300 K, without spin–orbit coupling. The plasma frequency is Drude's, unscreened. All electrons are taken to have one mean free path λ, which isn't calculated. Correlations that make electrons heavier are left out."], "values": {"plasma_frequency_eV": 4.06, "rms_fermi_velocity_1e5_m_per_s": 5.32, "resistivity_times_mean_free_path_1e-16_ohm_m2": 17.1, "lowest_plasma_frequency_eV": 2.28, "highest_plasma_frequency_eV": 5.04, "resistivity_times_mean_free_path_along_best_axis_1e-16_ohm_m2": 11.4, "resistivity_times_mean_free_path_along_worst_axis_1e-16_ohm_m2": 52.1}, "structure": {"cell": {"a": 7.872, "b": 4.143, "c": 7.405}, "sites": [["Sr", "2e", 0.25, 0, 0.3896], ["Ru", "2e", 0.25, 0, 0.821], ["Al", "2a", 0, 0, 0], ["Al", "2f", 0.25, 0.5, 0.0483], ["Al", "4j", 0.0726, 0.5, 0.7287]], "relaxed_in": "r²SCAN", "starting_structure": "a calculated one from the Alexandria database"}, "ground_state": {"method": "r²SCAN", "program": "dft", "energy_above_hull_meV_per_atom": 86, "magnetic_order": "none"}, "notes_on_the_results": {"notes": ["The plasma frequency is 5.04 eV along b, 4.33 along a and 2.28 along c, with a root mean square of 4.06. On their own k-mesh, these sums have 0.45 states per eV and atom at the Fermi level.", "The resistivity times λ is 11.4 × 10⁻¹⁶ Ω m² along b, 14.6 along a and 52.1 along c, with a harmonic mean of 17.1."]}, "run_times": {"this_property": ["r²SCAN single point with band energies, 7 runs (12 atoms, 192 k-points): from 8 s (bands at 164 k-points) to 19 s (bands at 1,001 k-points) on 16 vCPUs (AMD EPYC), summing to 87 s.", "BoltzTraP2, band interpolation and Boltzmann transport, 4 runs (12 atoms, 6 bands): from 3 s (69 irreducible k-points) to 10 s (1,001 irreducible k-points) on 4 vCPUs (AMD EPYC), summing to 21 s.", "Together these used 25 vCPU-minutes."]}}